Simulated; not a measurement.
{"formula": "ScNi4Rh", "space_group": "F-43m", "property": "magnetic ground state among collinear orders", "method": {"name": "r²SCAN", "program": "dft", "known_error": "On metals of V to Ni other than oxides and halides in our tests, it told rightly whether a magnet has a net moment or is an antiferromagnet in 82 of 96, made strong magnets' net moments 14% too large on average, and gave moments to 13 of 22 that have no magnetic order. Its competing phases and elements may have used any of our builds. Put on one zero, their energies agreed within 0.13 meV per atom in nine of ten, but about one magnetic run in fifty ended in another state."}, "notes": ["The moments are spins alone, and a site's is that within a sphere whose radius is about 0.4 of its atom's shortest bond.", "Moments that are too large can reverse the polarisation's sign, as they do in iron.", "In our tests r²SCAN made most magnetic metals' net moments too large, a few by over half. A weak moment can be several times too large, and even a large one may not be real."], "caution": "Some of these results are doubtful; see the notes after them.", "structure": {"cell": {"a": 6.692}, "sites": [["Sc", "4a", 0, 0, 0], ["Ni", "16e", 0.624, 0.624, 0.624], ["Rh", "4c", 0.25, 0.25, 0.25]], "relaxed_in": "r²SCAN", "starting_structure": "a calculated one from the Alexandria database"}, "values": {"magnetic_order": "ferromagnetic", "kind_of_order_is_decided_in_this_method": true, "net_moment_μB_per_formula_unit": 2.65, "magnetisation_T": 0.41, "site_moments_μB": {"Sc": -0.13, "Ni": 0.63, "Rh": 0.61}, "spin_polarisation_at_fermi_level_percent": -68, "list_of_orders": [{"order": "parallel spins", "energy_meV_per_magnetic_atom": 0}, {"order": "spins opposed in none of the Ni–Ni pairs at 2.35 Å and half at 2.38 Å (0.4 μB on Ni and 0.4 μB on Rh)", "energy_meV_per_magnetic_atom": 28}, {"order": "spins opposed in none of the Ni–Ni pairs at 2.35 Å and 2/3 at 2.38 Å (0.4 μB on Ni and no moment on Rh)", "energy_meV_per_magnetic_atom": 32}, {"order": "spins opposed in 2/3 of the Ni–Ni pairs at 2.35 Å and none at 2.38 Å (0.2 μB on Ni and no moment on Rh)", "energy_meV_per_magnetic_atom": 35}]}, "ground_state": {"method": "r²SCAN", "program": "dft", "energy_above_hull_meV_per_atom": 50}, "notes_on_the_results": {"notes": ["By their coarse meshes of k-points, the list's energies can be several meV off.", "The polarisation is averaged over about 0.1 eV, and is negative since it favours the minority spin.", "This is the lowest state found from 11 collinear starts. The list's distances and energies, per Ni or Rh atom, are from rougher runs with fewer k-points, on the structure relaxed from parallel spins. With the two compared states relaxed and with the full k-points, the best other state lies 27 meV per Ni or Rh atom higher. The list leaves out the state without moments, which lies at +37.", "The ground state leaves out spin–orbit coupling, which is strong on Rh, and can change or remove the moments, and with them the order and any gap."]}}